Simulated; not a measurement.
{"formula": "KCaZnBr5", "space_group": "C2/c", "property": "spin–orbit splittings at the band edges", "method": {"name": "r²SCAN with spin–orbit coupling", "program": "dft", "known_error": "In our tests on 11 semiconductors with no atom heavier than tellurium, r²SCAN's split-off energies were typically 5% under the measured ones (in Carrier and Wei, arXiv:cond-mat/0403409), while its gaps are usually too narrow, and its spin splittings have had only one test against measurement (Sakano et al., arXiv:1205.3005)."}, "notes": ["The bands, and so the gap, were made self-consistent with spin–orbit coupling, with no atom moved.", "The crystal has an inversion, which with time reversal keeps every level twofold, so no band's spins are split.", "The remaining notes are on the crystal's structure and ground state.", "The gap of a halide in r²SCAN+rVV10 is typically 25 to 35% too narrow, by our tests."], "caution": "Some of these results are doubtful; see the notes after them.", "structure": {"cell": {"a": 9.259, "b": 12.283, "c": 10.034, "beta": 113.21}, "sites": [["K", "4e", 0, 0.3539, 0.25], ["Ca", "4a", 0, 0, 0], ["Zn", "4e", 0, 0.6835, 0.25], ["Br", "4e", 0, 0.0947, 0.25], ["Br", "8f", 0.129, 0.2103, 0.6283], ["Br", "8f", 0.1765, 0.4304, 0.9439]], "relaxed_in": "r²SCAN+rVV10", "starting_structure": "a calculated one from the Alexandria database"}, "values": {"r²SCAN_gap_without_the_coupling_eV": 4.42, "r²SCAN_gap_with_the_coupling_eV": 4.31, "valence_top_at": "Γ", "conduction_bottom_at": "Γ", "valence_spin_splitting_meV": 0, "valence_spin_splitting_coefficient_α_eV_Å": 0, "conduction_spin_splitting_meV": 0, "conduction_spin_splitting_coefficient_α_eV_Å": 0}, "ground_state": {"method": "r²SCAN+rVV10", "program": "dft", "energy_above_hull_meV_per_atom": 26, "magnetic_order": "none"}, "notes_on_the_results": {"notes": ["Without the coupling, the valence edge at Γ has three levels within 163 meV. With it, the second pair of levels there lies 124 meV lower than the first, and the third 207 meV lower. The closest fit to one threefold level has a split-off energy of 100 meV. That doesn't count as a value, since without the coupling another level lies only 13 meV beyond them, and may be among those pairs.", "Without the coupling, the conduction edge isn't a threefold level that lies clear of the other bands, so it gets no split-off energy."]}, "run_times": {"this_property": ["r²SCAN single point (16 atoms, 3×3×3 k-mesh): 15 s on 4 vCPUs (Intel Xeon).", "r²SCAN single point (16 atoms, 84 k-points): 15 s on 16 vCPUs (Intel Xeon).", "r²SCAN single point with band energies (16 atoms, 3×3×3 k-mesh, bands at 51 k-points): 16 s on 16 vCPUs (Intel Xeon).", "r²SCAN single point with band energies (16 atoms, 3×3×3 k-mesh, bands at 5 k-points): 23 s on 4 vCPUs (Intel Xeon).", "r²SCAN+SOC single point with band energies (16 atoms, 3×3×3 k-mesh, with a search for the band edges over many further k-points): 26 s on 16 vCPUs (Intel Xeon).", "Together these used 18 vCPU-minutes."]}}